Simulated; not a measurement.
{"formula": "RbV(SO4)2", "space_group": "P-3", "property": "orbital make-up of the electronic states", "method": {"name": "r²SCAN+U (U = 1 eV on V), with Löwdin's projections of the states", "program": "our DFT code", "known_error": "In our tests on eleven compounds of Cr to Ni, VASP's U, which acts on other orbitals than our DFT code's, gave the d states 1 to 9 points more of the valence edge, in one made the lowest empty state another band's, and moved the d states' centre up by up to 0.4 eV and the anion's p down by up to 0.6 in the five where those were compared, while another choice of orbitals often changes a share by 10 to 60% of itself."}, "notes": ["Our DFT code projects the states on free atoms' orbitals, made orthogonal by Löwdin's method, and our own script averages over energy, so counts and shares are approximate.", "A shell's centre is the mean energy of the middle 80% of its filled states, over all its element's atoms, and its marks are the means around their 10% and 90% points. Its count includes its share of the bonds, so a formally empty shell has one too.", "What a shell has below the lowest energy that is counted, as in the 2s bands of N, O and F, is left out, so its count can be short.", "Energies are from the valence-band top, and states are counted down to −12 eV, or −17 for Rb 4p. A shell may have gaps between its marks, so its centre is a mean and needn't be a level. Weight in a distant band can pull a mark far out, and the centre too.", "The U lowers the filled states of the shell that it acts on and raises the empty ones, so these figures depend on its size.", "The shares of the highest filled and the lowest empty state are means over any states that are degenerate with them. Those within 0.3 eV can differ, since a flatter band nearby can outweigh that state.", "The rest of the states lies in shells that aren't named, such as most elements' outer s, or in no orbital, as between the atoms. Most metals' empty p shells aren't projected on, so their neighbours' counts and shares take in part of that weight.", "These states are calculated without spin–orbit coupling, which would split Rb 4p.", "The remaining notes are on the crystal's structure and ground state.", "In our tests on oxides, the gap in r²SCAN with a U missed measured ones by 0.5 eV on average, and was about as often too wide as too narrow.", "r²SCAN+U can choose the wrong magnetic order, or give one to a crystal that really has none."], "caution": "The crystal's structure or ground state is in some doubt; see the notes after the results.", "values": {"filled_shells": {"Rb 4p": {"electrons_per_atom": 6.0, "centre_eV": -9.27, "lower_mark_eV": -9.4, "upper_mark_eV": -9.0}, "V 3d": {"electrons_per_atom": 3.1, "centre_eV": -2.21, "lower_mark_eV": -7.6, "upper_mark_eV": -0.1}, "S 3p": {"electrons_per_atom": 1.2, "centre_eV": -7.49, "lower_mark_eV": -8.5, "upper_mark_eV": -4.7}, "O 2p": {"electrons_per_atom": 4.9, "centre_eV": -4.22, "lower_mark_eV": -8.4, "upper_mark_eV": -1.8}}, "shares_within_0.3_eV_of_the_valence_band_top_percent": {"V 3d": 71, "O 2p": 26, "the rest": 3}, "shares_within_0.3_eV_of_the_conduction_band_bottom_percent": {"V 3d": 84, "O 2p": 13, "S 3p": 1, "the rest": 2}, "shares_of_the_highest_filled_state_percent": {"V 3d": 69, "O 2p": 28, "the rest": 2}, "shares_of_the_lowest_empty_state_percent": {"V 3d": 87, "O 2p": 9, "S 3p": 3, "the rest": 2}, "other_spins_edge_below_the_valence_band_top_eV": 1.56, "other_spins_edge_above_the_conduction_band_bottom_eV": 1.3, "top_and_bottom_have_opposite_spins": false}, "structure": {"cell": {"a": 4.853, "c": 8.367}, "sites": [["Rb", "1a", 0, 0, 0], ["V", "1b", 0, 0, 0.5], ["S", "2d", "1/3", "2/3", 0.2973], ["O", "2d", "1/3", "2/3", 0.1239], ["O", "6g", 0.0665, 0.3604, 0.3575]], "relaxed_in": "r²SCAN+U (U = 1 eV on V)", "starting_structure": "a calculated one from the Open Quantum Materials Database"}, "ground_state": {"method": "r²SCAN+U", "program": "our DFT code", "energy_above_hull_meV_per_atom": 0, "magnetic_order": "ferromagnetic", "kind_of_order_is_decided_in_this_method": false}, "notes_on_the_results": {"notes": ["The highest energy at which Rb 4p holds most of the states is −9.18 eV, and the next band begins 0.50 eV above that.", "The remaining notes are on the crystal's structure and ground state.", "The magnetic order is undecided, since the lowest states are too close to rank with confidence.", "The electrons with a U may settle in several states, and this is the lowest that a search found in this cell."]}, "run_times": {"this_property": ["Our DFT code, r²SCAN+U single point with density of states (12 atoms, 108 k-points, 1,183-point k-mesh for the density of states, spin-polarised): 43 s on 16 vCPUs (Intel Xeon)."]}}